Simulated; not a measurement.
{"formula": "ScZrRuCu", "space_group": "F-43m", "property": "Mössbauer parameters", "of": {"nucleus": "99Ru"}, "method": {"name": "r²SCAN", "program": "dft", "known_error": "In our tests its isomer shifts missed 11 measured ones by 0.06 mm/s on average, of a range of 1.9."}, "notes": ["The parameters are for atoms at rest. Velocities are for the γ ray of 89.4 keV.", "The isomer shift is against Ru metal, from the density at the nucleus by a straight line that is fitted to the measured shifts of 11 sites. Four of those are complex ions, which we calculated in salts of our own choice."], "values": {"sites": {"Ru": {"isomer_shift_mm_per_s": 0.23, "quadrupole_coupling_mm_per_s": 0}}}, "structure": {"cell": {"a": 6.479}, "sites": [["Sc", "4a", 0, 0, 0], ["Zr", "4b", 0.5, 0.5, 0.5], ["Ru", "4c", 0.25, 0.25, 0.25], ["Cu", "4d", 0.75, 0.75, 0.75]], "relaxed_in": "r²SCAN", "starting_structure": "a calculated one from the Alexandria database"}, "ground_state": {"method": "r²SCAN", "program": "dft", "energy_above_hull_meV_per_atom": 56, "magnetic_order": "none"}, "notes_on_the_results": {"notes": ["By Löwdin's projections, Ru's d orbitals hold 7.54 electrons. These counts move charge from anions to cations, so they compare only between sites with like neighbours, and to about 0.03 electron."]}, "run_times": {"this_property": ["r²SCAN single point with electric field gradients, 2 runs (4 atoms): 24 s (18×18×18 k-mesh) and 51 s (25×25×25 k-mesh) on 4 vCPUs (Intel Xeon).", "r²SCAN single point (4 atoms, 15×15×15 k-mesh): 18 s on 4 vCPUs (Intel Xeon).", "Together these used 6.2 vCPU-minutes."]}}